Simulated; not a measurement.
{"formula": "LaIr2Al2", "space_group": "P4/nmm", "property": "electric field gradients and quadrupole couplings", "method": {"name": "r²SCAN", "program": "dft", "known_error": "These runs use's own PAW data, which differ from the ground state's."}, "notes": ["The gradients are for atoms at rest. Vzz is the tensor's principal value of largest size. A coupling is the size of eQVzz/h, for the isotope's tabulated quadrupole moment Q (Stone, IAEA, INDC(NDS)-0833, 2021). A site's number counts its element's sites in the structure's order.", "Spin–orbit coupling is left out, which can move the gradients at and beside Ir. In our tests it moved some heavy elements' by next to nothing, and Bi's in Bi₂Se₃ by over half."], "caution": "Some of these results are doubtful; see the notes after them.", "values": {"sites": {"La": {"Vzz_1e21_V_per_m2": 0.11, "asymmetry": 0.0, "isotope": "139La", "quadrupole_coupling_size_MHz": 0.562, "highest_NQR_line_MHz": 0.12}, "Ir1": {"Vzz_1e21_V_per_m2": 34.4, "asymmetry": 0.0, "Vzz_axis": "along c", "isotope": "191Ir", "quadrupole_coupling_size_MHz": 678, "highest_NQR_line_MHz": 339}, "Ir2": {"Vzz_1e21_V_per_m2": -15.0, "asymmetry": 0.0, "Vzz_axis": "along c (towards a neighbouring Al)", "isotope": "191Ir", "quadrupole_coupling_size_MHz": 297, "highest_NQR_line_MHz": 148}, "Al1": {"Vzz_1e21_V_per_m2": -0.12, "asymmetry": 0.0, "isotope": "27Al", "quadrupole_coupling_size_MHz": 0.423, "highest_NQR_line_MHz": 0.127}, "Al2": {"Vzz_1e21_V_per_m2": -0.87, "asymmetry": 0.0, "isotope": "27Al", "quadrupole_coupling_size_MHz": 3.09, "highest_NQR_line_MHz": 0.928}}}, "structure": {"origin_choice": 2, "cell": {"a": 4.296, "c": 10.234}, "sites": [["La", "2c", 0.25, 0.25, 0.2395], ["Ir", "2a", 0.75, 0.25, 0], ["Ir", "2c", 0.25, 0.25, 0.6321], ["Al", "2b", 0.75, 0.25, 0.5], ["Al", "2c", 0.25, 0.25, 0.8811]], "relaxed_in": "r²SCAN", "starting_structure": "a calculated one from the Open Quantum Materials Database"}, "ground_state": {"method": "r²SCAN", "program": "dft", "energy_above_hull_meV_per_atom": 0, "magnetic_order": "none"}, "notes_on_the_results": {"notes": ["By Löwdin's projections in the DFT code, Ir1's d orbitals hold 8.16 electrons, and dxy + dx²−y² − (dxz + dyz)/2 − dz² is −0.17, with z along the axis of Vzz; Ir2's d orbitals hold 8.26 electrons, and dxy + dx²−y² − (dxz + dyz)/2 − dz² is +0.01, with z along the axis of Vzz. These counts move charge from anions to cations, so they compare only between sites with like neighbours, and to about 0.03 electron. A positive imbalance makes Vzz more positive, but uneven p orbitals, which aren't counted, often outweigh it.", "The gradient at Ir1 and Ir2 is less sure than the known error says.", "At La, Al1 and Al2, a coarser mesh of k-points may change the gradient by up to a quarter, or by 0.04 × 10²¹ V/m² where it is small."]}, "run_times": {"this_property": ["r²SCAN single point with electric field gradients (10 atoms, 2,048 k-points): 87 s on 4 vCPUs (Intel Xeon).", "r²SCAN single point with electric field gradients on a coarser k-mesh as a check (10 atoms, 968 k-points): 54 s on 4 vCPUs (Intel Xeon).", "r²SCAN single point (10 atoms, 486 k-points): 21 s on 4 vCPUs (AMD EPYC).", "Together these used 11 vCPU-minutes."]}}